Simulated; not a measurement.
{"formula": "BiGaIr2S6", "space_group": "P2_1/m", "property": "point defect", "of": {"defect": "Ga vacancy"}, "method": {"name": "DD-RSH-CAM supercell at one k-point, with the atoms held where r²SCAN left them after a search in PBEsol, and corrected for its size", "program": "VASP 6.6.1, with our DFT code for the band gap and the permittivities, and pydefect 0.10.1 for the correction"}, "notes": ["Charges from +1 to −3 were calculated, in a supercell of 60 atoms whose images lie 10.6 Å apart. There, at one mean-value k-point, away from Γ, VASP relaxed 34 defect structures with PBEsol, and then, with r²SCAN, the best at each charge that the defect held. A relaxation stops, often at its first step in the second functional, once it is predicted to gain under 4 meV more in the first or 8 meV in the second, and that gain is counted. One that runs out of steps may have up to 50 meV left. The size correction (after Kumagai and Oba) uses a static permittivity of 13 to 26 by axis.", "At a charge of −1 or above, the vacancy's holes can bond the anions around it in many ways. So further starting structures brought those anions together, or moved one towards the empty site. The most promising new structures, if any, were also relaxed in r²SCAN, and count where it finds them clearly lower. A still lower one isn't ruled out. This method has missed carriers that trap themselves on low-spin Co in its oxides, so it may miss one on Ir here, and a level near a band edge may in truth be deeper.", "Each charge's spin was chosen at a k-point that splits degenerate levels, and in PBEsol unless another came close there, so a higher one may be the true one."], "caution": "Some of these results are doubtful; see the notes after them.", "values": {"host_band_gap_eV": 1.76, "stable_charges": [0, -1, -2, -3], "transition_levels": [{"charges": "0/-1", "above_valence_band_eV": 0.24, "below_conduction_band_eV": 1.52}, {"charges": "-1/-2", "above_valence_band_eV": 0.88, "below_conduction_band_eV": 0.88}, {"charges": "-2/-3", "above_valence_band_eV": 1.18, "below_conduction_band_eV": 0.58}]}, "structure": {"cell": {"a": 10.56, "b": 3.683, "c": 11.565, "beta": 116.24}, "sites": [["Bi", "2e", 0.0995, 0.25, 0.372], ["Ga", "2e", 0.6623, 0.25, 0.9211], ["Ir", "2e", 0.2516, 0.25, 0.7526], ["Ir", "2e", 0.4572, 0.25, 0.3532], ["S", "2e", 0.0499, 0.25, 0.7963], ["S", "2e", 0.2537, 0.25, 0.1446], ["S", "2e", 0.4587, 0.25, 0.7228], ["S", "2e", 0.6322, 0.25, 0.5699], ["S", "2e", 0.6399, 0.25, 0.107], ["S", "2e", 0.8554, 0.25, 0.3917]], "relaxed_in": "r²SCAN", "starting_structure": "a calculated one from the Open Quantum Materials Database"}, "ground_state": {"method": "r²SCAN", "program": "our DFT code", "energy_above_hull_meV_per_atom": 28, "magnetic_order": "none"}, "notes_on_the_results": {"notes": ["VASP then ran DD-RSH-CAM on five of the defect's structures and on the perfect cell, with the atoms held. Those are the states that were stable in r²SCAN or might become so, and the hybrid hasn't tested any other charge. The valence-band top is the perfect cell's highest level, moved by r²SCAN's step from its k-point to the true top, and the gap of 1.8 eV is DD-RSH-CAM's by our DFT code. These values leave out spin–orbit coupling, which narrows the ground state's gap by 0.07 eV. DD-RSH-CAM's share of exact exchange falls from 100% at short range to 9% at long range, which is the inverse of the crystal's electronic permittivity, and is half way between at 0.4 Å. Where a band edge is made of d levels whose shell isn't full, DD-RSH-CAM's gap can be far too wide: by 1 to 3 eV in the monoxides from MnO to NiO (Liu et al., 2020, J. Phys.: Condens. Matter 32, 015502). In our tests it is 0.7 eV too wide in TiO₂, whose shell is empty, and in LiCoO₂, whose cobalt has no moment, it is 6.5 eV where HSE06 gives 4.2.", "As the Fermi level rises through the gap, the defect's charge goes from 0 to −1, then −2, then −3. (0/−1) lies 0.24 eV above the valence-band top and 1.52 eV below the conduction-band bottom. (−1/−2) lies 0.88 eV above the valence-band top and 0.88 eV below the conduction-band bottom. (−2/−3) lies 1.18 eV above the valence-band top and 0.58 eV below the conduction-band bottom. No positive state was found to be stable in the gap.", "Counting from the valence-band top, the study from r²SCAN's energies, in HSE06's gap of 1.6 eV, has (0/−1) at 0.54 eV; (−1/−2) at 0.85 eV; (−2/−3) at 1.21 eV. That puts (0/−1) 1.10 eV, (−1/−2) 0.80 eV and (−2/−3) 0.44 eV below HSE06's conduction-band bottom. Not all of that study's levels are settled.", "At a charge of −3, its 4 nearest S (at first 2.26 to 2.35 Å away) move about 0.05 Å outwards. At a charge of −2, with one unpaired electron and 40% of the atoms' spin on one S, its 4 nearest S (at first 2.26 to 2.35 Å away) move by up to 0.2 Å outwards. At a charge of −1, with two unpaired electrons and 48% of the atoms' spin on two S, its 4 nearest S (at first 2.26 to 2.35 Å away) move by up to 0.3 Å outwards and 0.1 Å inwards. At a charge of 0, with one unpaired electron and 50% of the atoms' spin on one S, its 4 nearest S (at first 2.26 to 2.35 Å away) move by up to 0.3 Å outwards and 0.1 Å inwards.", "In r²SCAN another spin lay about as low at a charge of −1. The hybrid wasn't run with that spin, so such a charge may be more stable than it seems here.", "The remaining notes are on the crystal's structure and ground state.", "Spin–orbit coupling narrows the gap in r²SCAN little, if at all. In our tests on such compounds of Pb, Bi or Po, that gap was typically 20 to 30% narrower than HSE06's, which may itself be too wide."], "on_the_method": {"known_error": "This sort of defect wasn't checked systematically, but donors' levels deeper than 0.1 eV were 0.4 eV from measured ones on average, and anion vacancies' 0.2 eV."}}, "run_times": {"this_property": ["Our DFT code, r²SCAN DFPT permittivity and Born charges with their ground state (20 atoms, 70 k-points, further k-points of its own for the field's response): 2.6 min on 16 vCPUs (AMD EPYC).", "Our DFT code, RPA@r²SCAN dielectric matrix at one q-point with its ground state (20 atoms, 3 k-points, 1,683 empty bands, 150 eV screening cutoff): 69 s on 16 vCPUs (AMD EPYC).", "Our DFT code, DD-RSH-CAM single point (20 atoms, 48 k-points): 2.6 min on 32 vCPUs (AMD EPYC).", "Our DFT code, DD-RSH-CAM's screened stand-in single point with band energies (20 atoms, 48 k-points, bands at 4 k-points): 3.7 min on 32 vCPUs (AMD EPYC).", "Our DFT code, r²SCAN single point (20 atoms, 24 k-points): 22 s on 4 vCPUs (AMD EPYC).", "Our DFT code, r²SCAN single point (20 atoms, 100 k-points): 16 s on 16 vCPUs (AMD EPYC).", "Our DFT code, HSE06 single point with band energies (20 atoms, 48 k-points, bands at 4 k-points): 3.1 min on 32 vCPUs (AMD EPYC).", "Our DFT code, r²SCAN single point with band energies (20 atoms, 70 k-points, bands at 4 k-points): 10 s on 16 vCPUs (AMD EPYC).", "Our DFT code, r²SCAN DFPT Γ-point phonons, permittivity and Born charges with their ground state (20 atoms, 70 k-points, further k-points of its own for the field's response): 3.5 min on 16 vCPUs (AMD EPYC).", "pydefect, finite-size charge corrections, 46 runs: 2 to 6 s each on 4 vCPUs (AMD EPYC), summing to 2.2 min.", "Its runs, timed or not, include those on the perfect crystal, and the semilocal search for the defect's structures."]}}